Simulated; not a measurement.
{"property": "binding of a point defect to a dislocation", "host": "GaP", "host_structure": "zinc-blende", "dislocation": "Lomer edge dislocation", "burgers_vector": "1/2⟨110⟩, 3.86 Å long", "line": "⟨110⟩", "glide_plane": "{001}", "core": "Ga core", "form": "5/7 ring (rings as seen along the line)", "defect": "P in place of Ga", "series": ["Substitutes for Ga, and its vacancy, at the Lomer edge dislocation (Ga core) in GaP, by defect", "P in place of Ga at the dislocations of GaP, by dislocation"], "definition": "The defect's energy in the perfect crystal less that at its best place found at the core, each over the same cell without it, so that a positive value means attraction. The defect is defined by the atoms added and removed, and may take any shape. The main value has the Fermi level at the middle of each method's own gap, and on each side the charge that HSE06 makes stable there, among those found. The cores' own bands keep their filling.", "cell": "A periodic cell of 560 atoms, 15.4 Å long along the line, has two straight dislocations of opposite sign. Each lies 19 Å from the nearest other, and the cell was strained to cancel its mean stress, except along the line. The two cores are chemically unlike, and can carry opposite charges, which shifts each one's electrostatic potential. One dislocation takes the defect.", "method": "Plane-wave PAW DFT in our DFT code, at 0 K, with no vibrations or spin–orbit coupling. Every run has a cutoff of 330 eV (the middle of its fade, and below the program's default for many elements) and Gaussian smearing of 0.01 eV. r²SCAN relaxed the structures, at its own lattice. The values in HSE06 and a dielectric-dependent r²SCAN hybrid (10.7% exact exchange, which is 1/ε∞ in r²SCAN) are single points on those. Each supercell's energy follows our DFT code's search for lower electronic states, magnetic ones included. The reference is a perfect supercell of 576 atoms with the same length along the line. Forces are under 0.02 eV/Å, at the k-point (¼, ¼, ¼). Charged cells have Kumagai and Oba's correction, with r²SCAN's static permittivity (a mean of 11.4), and the two cells are aligned by the potential at the atoms farthest from the cores. A charge counts only where our own test finds its carriers bound to the defect, and not spread through the cell or along a core. A carrier that only a hybrid's own relaxation would trap is missed.", "search": "At the core the learned potential PET-MAD made 54 relaxations, from unlike sites and from random leaps. At each charge of the main search another learned potential relaxed 34 starts. DFT relaxed 25 structures: the lowest of those and some sites picked for their strain or bonding, and at other charges its own lowest and some with a bond opened. The perfect crystal was searched likewise, with 18 in DFT.", "known_errors": "This kind of calculation missed its small check against measurements. In Si, r²SCAN binds neutral O 44% and neutral B 90% more strongly than measured, and neutral Au 53% more weakly, though measurements average over sites. A weaker check of sites, mostly against images of nitride alloys, passed with 9 of 10: in eight cases in GaN, AlN and diamond (four from one experiment) r²SCAN puts the solute on the observed side of the core, as its size alone would, and in GaN it picks the dislocation that gathers more Al, but not the one that gathers more Mg. Binding energies in other hosts, and the charge levels, are unchecked. In 15 repeats, a cell with 1.8 times the atoms changed r²SCAN's binding by 0.025 eV (3%) on average, and by up to 0.08 eV (20%) for a charged dopant in GaAs. In 5, a longer line changed it by 0.016 eV (1%) on average. In 29 random cases, two searches from different seeds, one twice as wide and neither with exchanges of atoms, gave main values within 0.05 eV in 25. For a vacancy and an interstitial in SiC they differed by 0.6 and 0.7 eV (19 and 66%). In 6 cases the energy at some charge differed by over 0.1 eV, so the other charges and the levels are less sure. On 67 bindings in 14 semiconductors, r²SCAN in VASP differed by 0.024 eV (2%) on average, and at most by 0.18 eV (43%), for Cu in InP. That leaves out five in which VASP ended in another spin state, and those in which it gave no value. In 58 tests of r²SCAN, PBEsol and RPBE on small cells, these settings gave forces within 0.5% of those at 600 eV with the default cores.", "doubts": ["A charged defect's binding here includes the electrostatic potential of a charged line, which depends on the distance to the other core, and in a real crystal on its screening.", "Some of these results are doubtful; see the notes after them."], "charge": {"at_the_core": 2, "in_the_perfect_crystal": 1}, "binding_energy_eV": {"r²SCAN": 2.29, "HSE06": 2.54, "dielectric-dependent r²SCAN hybrid": 2.43}, "agreement": "All find attraction. They span 0.25 eV, or 10% of their mean size.", "by_charge": {"+2": {"r²SCAN at the core": "3 P + 1 Ga at 2.21–2.58 Å, 0.0 μB", "r²SCAN in the perfect crystal": "4 P at 2.25 Å, 0.0 μB", "binding_eV": {"r²SCAN": 2.46, "HSE06": 2.55}}, "+1": {"r²SCAN at the core": "3 P at 2.23–2.24 Å, 1.0 μB", "r²SCAN in the perfect crystal": "4 P at 2.26–2.59 Å, 1.0 μB", "binding_eV": {"r²SCAN": 1.38}}, "0": {"r²SCAN at the core": "3 P at 2.23–2.24 Å, 0.0 μB", "r²SCAN in the perfect crystal": "3 P at 2.22–2.23 Å, 0.0 μB", "binding_eV": {"r²SCAN": 1.89, "HSE06": 1.89}}, "−1": {"r²SCAN at the core": "not calculated", "r²SCAN in the perfect crystal": "3 P at 2.30–2.31 Å, 1.0 μB"}, "−2": {"r²SCAN at the core": "leaves electrons in a band", "r²SCAN in the perfect crystal": "3 P at 2.33–2.39 Å, 0.0 μB, and metastable, as freeing carriers to a band gains 0.18 eV"}}, "charge_levels": {"about": "Transitions between the charges that count, in eV above the perfect crystal's valence edge, so with no shallow, hydrogen-like ones. HSE06 has only the charges that r²SCAN makes stable, or nearly so, in or near its gap, at the core or in the crystal. The core's are given only within the window in which the clean core stays neutral, as judged by the clean array's bands and by opening a bond to trap two carriers.", "r²SCAN": {"crystal's_gap": 1.85, "in_the_perfect_crystal": {"+2/+1": 0.76, "+1/0": 1.01, "0/−1": 1.64}, "window": [0.34, 1.14], "at_the_core": "none found", "binding_eV_with_the_Fermi_level_at_the_window's_ends": [2.46, 1.94]}, "HSE06": {"crystal's_gap": 2.23, "in_the_perfect_crystal": {"+2/+1": 1.1, "+1/0": 1.22, "0/−1": 2.04}, "window": [0.5, 1.59], "at_the_core": {"+2/0": 1.49}, "binding_eV_with_the_Fermi_level_at_the_window's_ends": [2.55, 1.89]}}, "by_place": {"about": "r²SCAN's binding at each unlike place that it relaxed, with the charge 0 there and in the perfect crystal. It leaves out 5 where the defect didn't hold that charge or the other dislocation changed, which may be lower. ", "columns": ["x from the core's middle (Å)", "y", "the clean site's volume (% over the crystal's)", "nearest atoms", "binding (eV)"], "rows": [[2.7, 1.2, 10.5, "3 P at 2.23–2.24 Å", 1.89], [0.0, 3.8, 11.0, "4 P at 2.35–2.73 Å", 0.37], [-9.7, 6.8, 0.0, "4 P at 2.26–2.72 Å", 0.35, "between the dislocations"]]}, "structures_in_r²SCAN": {"about": "Of the main states. Atoms are given in Å from the guest, with z along the line, and at the core y normal to {001}. The crystal's nearest neighbours are 2.36 Å apart. A Löwdin charge depends on its basis, and suits only a comparison of the two places.", "clean_core": {"period_ang": 3.86, "in_7.71_ang_of_line": {"rings_of_3_4_5_or_7_atoms": {"5": 4, "7": 4}, "atoms_without_their_four_usual_neighbours": {"Ga bonded to 1 Ga and 3 P": 4}}, "shortest_and_longest_bonds_ang": {"Ga–P": [2.27, 2.62], "Ga–Ga": [2.42, 2.42]}, "least_and_greatest_bond_angle_deg": [99, 133]}, "at_the_core": {"ang_from_the_core's_middle": 2.3, "side": "the extra half-plane's (compressed)", "clean_site's_Voronoi_volume_percent_over_the_crystal's": 3.7, "clean_site's_neighbours": {"Ga": 1, "P": 3}, "electron's_potential_energy_at_the_clean_site_over_the_far_atoms'_eV": 1.03, "nearest_atoms": "3 P + 1 Ga at 2.21–2.58 Å", "ang_off_its_site": 0.13, "host_atoms_that_moved_over_0.3_bonds": 0, "Lowdin_charge_e": 0.31, "moment_added_to_the_cell_muB": 0.0, "charge_correction_eV": 0.27, "atoms": ["P 0.00 0.00 0.00", "P 0.47 -1.11 -1.86", "P 0.47 -1.11 1.86", "P 1.43 1.69 0.00", "Ga -2.58 0.01 0.00", "Ga -1.28 -2.62 -1.91", "Ga -1.28 -2.62 1.91", "Ga 3.66 0.45 0.00", "P -3.01 -1.14 1.96", "P -3.01 -1.14 -1.96", "Ga 1.00 3.12 -1.95", "Ga 1.00 3.13 1.95", "Ga -0.10 0.18 3.87", "Ga -0.10 0.18 -3.87", "Ga 2.40 -2.42 1.89", "Ga 2.40 -2.42 -1.89", "P -1.27 -3.90 0.00"]}, "in_the_perfect_crystal": {"nearest_atoms": "4 P at 2.26–2.59 Å", "ang_off_its_site": 0.07, "host_atoms_that_moved_over_0.3_bonds": 0, "Lowdin_charge_e": 0.29, "moment_added_to_the_cell_muB": 1.0, "guest's_Hirshfeld_moment_muB": 0.18, "charge_correction_eV": 0.06, "atoms": ["P 0.00 0.00 0.00", "P 1.07 -0.75 -1.85", "P -2.13 -0.75 -0.02", "P 0.00 2.26 -0.01", "P 1.23 -0.87 2.11", "Ga -3.26 0.00 1.99", "Ga -1.09 3.08 1.99", "Ga -2.14 -3.18 0.05", "Ga 2.28 3.08 0.05", "Ga 3.37 0.00 -1.82", "Ga 1.13 -3.18 -1.82", "Ga -0.01 0.01 -3.84", "Ga -1.11 3.13 -1.94", "Ga -3.32 0.01 -1.94", "Ga 0.05 -0.04 3.96", "Ga 3.42 -0.04 2.02", "Ga 1.17 -3.21 2.02"]}}, "notes_on_the_results": {"doubts": ["So whatever happens over about 5 Å from a core may owe more to the cell than to a lone dislocation."]}, "run_times": ["r²SCAN relaxation of the host alone in the dipole's cell, with a search for lower electronic states, in our DFT code (560 atoms): 37 s on one H200.", "a search of a defect's sites and shapes, with the learned potential PET-MAD, 2 runs (560 to 576 atoms): 167 to 178 s each on 16 vCPUs (Intel Xeon).", "r²SCAN relaxation of the defect in the dipole's cell, with a search for lower electronic states, in our DFT code, 25 runs (560 atoms): 40 to 119 s each on one H100.", "relaxations with a learned potential, and not DFT, 9 runs (560 to 576 atoms): 5 to 13 s each on one shared H100.", "HSE06 single point of the defect in the dipole's cell, with a search for lower electronic states, in our DFT code, 2 runs (560 atoms): 82 to 89 s each on one H100.", "HSE06 single point of the host alone in the dipole's cell, with a search for lower electronic states, in our DFT code (560 atoms): 84 s on one H200.", "r²SCAN relaxation of carriers that the clean core traps, in the dipole's cell, with a search for lower electronic states, in our DFT code (560 atoms): 41 s on one H200.", "HSE06 single point of carriers that the clean core traps, in the dipole's cell, with a search for lower electronic states, in our DFT code (560 atoms): 81 s on one H100.", "r²SCAN relaxation of carriers that the clean core traps, in the dipole's cell, with a search for lower electronic states, in our DFT code (560 atoms): 63 s on one H100.", "dielectric-dependent r²SCAN hybrid single point of the defect in the dipole's cell, with a search for lower electronic states, in our DFT code (560 atoms): 108 s on one H100.", "dielectric-dependent r²SCAN hybrid single point of the host alone in the dipole's cell, with a search for lower electronic states, in our DFT code (560 atoms): 104 s on one H200.", "r²SCAN relaxation of the host alone in the perfect supercell, with a search for lower electronic states, in our DFT code (576 atoms): 35 s on one H200.", "r²SCAN relaxation of the defect in the perfect supercell, with a search for lower electronic states, in our DFT code, 18 runs (576 atoms): 42 to 140 s each on one H100.", "HSE06 single point of the defect in the perfect supercell, with a search for lower electronic states, in our DFT code, 5 runs (576 atoms): 88 to 107 s each on one H100.", "HSE06 single point of the host alone in the perfect supercell, with a search for lower electronic states, in our DFT code (576 atoms): 79 s on one H200.", "dielectric-dependent r²SCAN hybrid single point of the defect in the perfect supercell, with a search for lower electronic states, in our DFT code (576 atoms): 139 s on one H100.", "dielectric-dependent r²SCAN hybrid single point of the host alone in the perfect supercell, with a search for lower electronic states, in our DFT code (576 atoms): 112 s on one H200."]}